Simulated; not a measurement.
{"series": "Loss of OiPr from MO2(OiPr)2 as a radical, in the gas", "what_changes": "the central atom, M", "about": "These values are gathered from the members' own records, and the series may have further members that aren't given here. A pair of members is compared in the methods that have both. The methods disagree on it if two put it in opposite orders, each by more than any stated margin, and it's otherwise too close to tell if one is within that margin. Signs are counted likewise. A percentage is null where the mean size is within the margin. Agreement between methods doesn't show that they're right.", "quantities": [{"quantity": "the reaction's enthalpy at 298 K, in kJ/mol", "methods_and_checks": ["Single points, in Gaussian bases, on PBE0-D3(BJ) structures, with shared vibrational and spin–orbit terms. CCSD(T) is in a triple-zeta basis, with MP2's correction to quadruple zeta. A member may never have been made. The check that follows covers only the members that are marked as within it. On 30 measured transition metals' bond enthalpies (nearly all to F, Cl or methyl, and none of them to Zr or Hf), ωB97M-V is off by a mean of 18 kJ/mol (4.8%), and passes the marks that were set beforehand."], "members": [{"member": "CrO2(OiPr)2", "note": "ωB97M-V's reaction energy is 43 kJ/mol below CCSD(T)'s 337 (both electronic), so the main value is unsure.", "ωB97M-V": 281.8, "PBE0-D3(BJ)": 289.1, "r²SCAN-D4": 335.5, "ωB97M(2)": 360.4, "CCSD(T)": 324.4}, {"member": "WO2(OiPr)2", "ωB97M-V": 448.7, "PBE0-D3(BJ)": 443.4, "r²SCAN-D4": 447.3, "ωB97M(2)": 460.7, "CCSD(T)": 461.5}], "agreement": {"margin": 4.0, "all methods": {"on_each_member's_sign": {"agree": 2, "disagree": 0}, "on_each_pair's_order": {"agree": 1, "disagree": 0}}, "PBE0-D3(BJ) against ωB97M-V": {"on_each_member's_sign": {"agree": 2, "disagree": 0}, "on_each_pair's_order": {"agree": 1, "disagree": 0}, "mean_difference": 1.0, "mean_absolute_difference_as_percent_of_the_mean_size": 1.7, "mean_absolute_difference_in_changes_between_members_as_percent_of_their_mean_size": 7.5}, "r²SCAN-D4 against ωB97M-V": {"on_each_member's_sign": {"agree": 2, "disagree": 0}, "on_each_pair's_order": {"agree": 1, "disagree": 0}, "mean_difference": 26.2, "mean_absolute_difference_as_percent_of_the_mean_size": 7.5, "mean_absolute_difference_in_changes_between_members_as_percent_of_their_mean_size": 33.0}, "ωB97M(2) against ωB97M-V": {"on_each_member's_sign": {"agree": 2, "disagree": 0}, "on_each_pair's_order": {"agree": 1, "disagree": 0}, "mean_difference": 45.3, "mean_absolute_difference_as_percent_of_the_mean_size": 12.4, "mean_absolute_difference_in_changes_between_members_as_percent_of_their_mean_size": 39.9}, "CCSD(T) against ωB97M-V": {"on_each_member's_sign": {"agree": 2, "disagree": 0}, "on_each_pair's_order": {"agree": 1, "disagree": 0}, "mean_difference": 27.7, "mean_absolute_difference_as_percent_of_the_mean_size": 7.6, "mean_absolute_difference_in_changes_between_members_as_percent_of_their_mean_size": 17.9}}}, {"quantity": "the length of the bond that breaks, in Å", "methods_and_checks": ["Relaxed in PBE0-D3(BJ), in the DFT code. On 33 measured gas-phase bond lengths, PBE0-D3(BJ) is off by a mean of 0.009 Å (0.5%), and passes the marks that were set beforehand."], "members": [{"member": "CrO2(OiPr)2", "PBE0-D3(BJ)": 1.726}, {"member": "WO2(OiPr)2", "PBE0-D3(BJ)": 1.854}]}]}